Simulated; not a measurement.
{"formula": "AlSbI6", "space_group": "C2/m", "property": "spin–orbit splittings at the band edges", "method": {"name": "r²SCAN with spin–orbit coupling", "program": "dft", "known_error": "In our tests on 11 semiconductors with no atom heavier than tellurium, r²SCAN's split-off energies were typically 5% under the measured ones (in Carrier and Wei, arXiv:cond-mat/0403409), while its gaps are usually too narrow, and its spin splittings have had only one test against measurement (Sakano et al., arXiv:1205.3005)."}, "notes": ["The bands, and so the gap, were made self-consistent with spin–orbit coupling, with no atom moved.", "The crystal has an inversion, which with time reversal keeps every level twofold, so no band's spins are split.", "Coordinates of k are in the reciprocal axes of the conventional cell.", "The remaining notes are on the crystal's structure and ground state.", "In a crystal of molecules, the gap in r²SCAN+rVV10 was typically 35 to 45% narrower than by G₀W₀ in our tests.", "With spin–orbit coupling a gap in r²SCAN+rVV10 is usually too narrow, so it needn't be nearer the real one than the gap without."], "values": {"r²SCAN_gap_without_the_coupling_eV": 2.24, "r²SCAN_gap_with_the_coupling_eV": 2.01, "valence_top_at": "near k = (0, 0.67, 0)", "conduction_bottom_at": "zone-boundary point k = (1, 0, −0.5)", "valence_spin_splitting_meV": 0, "valence_spin_splitting_coefficient_α_eV_Å": 0, "conduction_spin_splitting_meV": 0, "conduction_spin_splitting_coefficient_α_eV_Å": 0}, "structure": {"cell": {"a": 15.704, "b": 13.087, "c": 7.286, "beta": 115.61}, "sites": [["Al", "4i", 0.2034, 0, 0.369], ["Sb", "4g", 0, 0.199, 0], ["I", "4i", 0.1473, 0, 0.9805], ["I", "4i", 0.378, 0, 0.5551], ["I", "8j", 0.1165, 0.3339, 0.9314], ["I", "8j", 0.1307, 0.1593, 0.4605]], "relaxed_in": "r²SCAN+rVV10", "starting_structure": "a measured one from the Crystallography Open Database"}, "ground_state": {"method": "r²SCAN+rVV10", "program": "dft", "energy_above_hull_meV_per_atom": 5, "magnetic_order": "none"}, "notes_on_the_results": {"notes": ["Without the coupling, neither edge is a threefold level that lies clear of the other bands, so no split-off energy is given."]}, "run_times": {"this_property": ["r²SCAN single point, 2 runs (16 atoms): 20 s (18 k-points) and 33 s (75 k-points) on 4 vCPUs.", "r²SCAN single point with band energies, 2 runs (16 atoms, 18 k-points): 21 s (bands at 10 k-points) and 31 s (bands at 62 k-points) on 4 vCPUs (AMD EPYC 9R45).", "r²SCAN single point with band energies (16 atoms, 18 k-points, bands at 43 k-points): 3 s on one H100 GPU.", "r²SCAN+SOC single point with band energies (16 atoms, 18 k-points, with a search for the band edges over many further k-points): 42 s on 16 vCPUs (Intel Xeon).", "Together these used 18 vCPU-minutes and 3 s of an H100."]}}